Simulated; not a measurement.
{"formula": "Sr3Fe2NbO9", "space_group": "P-3m1", "property": "optical response and colour of a metal", "method": {"name": "r²SCAN+U (U = 2.5 eV on Fe)", "program": "dft", "known_error": "In our tests on 21 metals, its reflectance near 633 nm missed the measured one by 4 percentage points in the median, but by 19 to 28 in copper, TiN and AuAl₂, and in an earlier test by 38 in VN."}, "notes": ["The spectrum is that of independent particles, without local fields or spin–orbit coupling. The free electrons' damping isn't calculated, but taken as 0.1 eV. The transitions between bands are smeared by 0.1 eV, and their lifetimes, which would smooth peaks and dips, are left out.", "A reflectance is a flat surface's at normal incidence, and the colour is that of its mirror reflection in daylight. They and ε are means over polarisations. The film is free-standing and has that mean ε, and the sunlight is AM1.5G. The sphere is far smaller than the wavelength, and a value for a range is a mean over photon energy. The dip is the lowest clear local minimum from 390 to 750 nm, and its place is only rough.", "These are the figures of the magnetic order that is given, and can change much with that order. The plasma energy and colour can be far off if the moments are false.", "The remaining notes are on the crystal's structure and ground state.", "r²SCAN+U can choose the wrong magnetic order, or give one to a crystal that really has none."], "caution": "Some of these results are doubtful; see the notes after them.", "values": {"unscreened_plasma_energy_of_free_electrons_eV": null, "polarisation_of_plasmon_and_onset": "none, as they are those of the mean ε", "lowest_plasmon_eV": null, "interband_onset_eV": null, "reflectance_percent": {"450 nm": 19, "550 nm": 14, "633 nm": 12, "650 nm": 12}, "permittivity_at_633_nm": {"ε1": 3.9, "ε2": 1.4}, "dip_in_reflectance": {"wavelength_nm": 680, "reflectance_percent": 12}, "interband_ε2": {"0.5 eV": 11, "0.75 eV": 11, "1 eV": 3.4, "1.25 eV": 3.2, "1.5 eV": 2.8, "2 eV": 1.3, "3 eV": 2.6, "5 eV": 2.8}, "colour_CIELAB": {"L*": 44, "a*": 2, "b*": -10, "C*": 10}, "sunlight_absorbed_by_an_opaque_piece_percent": 80, "daylight_through_a_10_nm_film_percent": 84, "width_of_hyperbolic_range_eV": 0.0, "absorption_of_a_small_sphere_in_water_um2_per_um3": {"400 to 700 nm": 5.1, "700 to 1350 nm": 10}, "mean_interband_ε2_from_800_to_2500_nm": 5.9}, "structure": {"cell": {"a": 5.559, "c": 6.838}, "sites": [["Sr", "1a", 0, 0, 0], ["Sr", "2d", "1/3", "2/3", 0.3216], ["Fe", "2d", "1/3", "2/3", 0.8391], ["Nb", "1b", 0, 0, 0.5], ["O", "3e", 0.5, 0, 0], ["O", "6i", 0.1668, 0.8332, 0.667]], "relaxed_in": "r²SCAN+U (U = 2.5 eV on Fe)", "starting_structure": "a calculated one from the Alexandria database"}, "ground_state": {"method": "r²SCAN+U", "program": "dft", "energy_above_hull_meV_per_atom": 13, "magnetic_order": "ferromagnetic", "kind_of_order_is_decided_in_this_method": false}, "notes_on_the_results": {"notes": ["In this method it is a semimetal, whose few free carriers depend on how the Fermi level is smeared. Their plasma energy comes out about 1.2 eV (1.3 across c and 1.0 along c), which is too rough to count as a value, and the plasmon gets none either.", "Up to 8 eV, the mean ε₂ of the transitions between bands has local peaks of 4.8 at 3.7 eV and 4.8 at 5.5 eV. It is already over 1 at 0.3 eV, the lowest energy that is looked at, so no onset is given.", "Between 0.5 and 5 eV, a small sphere of it in water absorbs with its most prominent peak at 1.01 eV, where its cross-section for each volume is 18 μm² per μm³ and ε is −2.1 + 4.0i for the polarisation that absorbs most. By 5 eV that cross-section has risen further, to 21. The sphere's plasmon needs ε₁ near −3.5 and a small ε₂.", "From 0.73 eV to 1.09 eV, ε₁ is negative for one polarisation and positive for another, and that is the widest of several such stretches. But to count as hyperbolic it has to be larger in size than ε₂ in both, and no such range is 0.05 eV wide. Within that stretch it comes nearest at 0.96 eV, where ε is −3.3 + 5.5i across c and 3.4 + 3.0i along c.", "The remaining notes are on the crystal's structure and ground state.", "The magnetic order is undecided, since the lowest states are too close to rank with confidence.", "The Fe ions lie on a symmetry axis and, by a rough count from the net moment, may have their d level partly filled, and no run started from a Jahn–Teller distortion that alternates from ion to ion. So r²SCAN+U could have missed a gap that needs such a distortion, or an order of the orbitals or charges.", "The crystal comes out as a metal with its U, which suits insulators: a U favours moments, and an order of charges or orbitals that would open a gap can be missed."]}, "run_times": {"this_property": ["r²SCAN+U single point with independent-particle optics (15 atoms, 1,152 k-points, 89 empty bands, spin-polarised): 75 min on 16 vCPUs (AMD EPYC)."]}}